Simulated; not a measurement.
{"formula": "MnAg2Au", "space_group": "Pmm2", "property": "plasma frequency and Fermi velocity", "method": {"name": "r²SCAN", "program": "The DFT code and BoltzTraP2 26.3.1", "known_error": "In our tests on 28 metals, its plasma frequencies missed the measured ones by 13% in the median and were mostly too high, most of all in the magnets Fe and FeSn, at 1.7 and 2.6 times the measured."}, "notes": ["BoltzTraP2 interpolated the bands from 690 irreducible k-points. The sums over the Fermi surface are at 300 K, without spin–orbit coupling. The plasma frequency is Drude's, unscreened. All electrons are taken to have one mean free path λ, which isn't calculated. Correlations that make electrons heavier are left out.", "These are the figures of the magnetic order that is given, and can change much with that order.", "The remaining notes are on the crystal's structure and ground state.", "r²SCAN can give a metal moments that are too large, or that the real one lacks, and can choose the wrong order."], "structure": {"cell": {"a": 3.143, "b": 3.57, "c": 6.066}, "sites": [["Mn", "1a", 0, 0, 0], ["Ag", "1a", 0, 0, 0.4933], ["Ag", "1d", 0.5, 0.5, 0.7445], ["Au", "1d", 0.5, 0.5, 0.2249]], "relaxed_in": "r²SCAN", "starting_structure": "a calculated one from the Alexandria database"}, "values": {"plasma_frequency_eV": 5.67, "rms_fermi_velocity_1e5_m_per_s": 7.79, "resistivity_times_mean_free_path_1e-16_ohm_m2": 12.5, "lowest_plasma_frequency_eV": 5.3, "highest_plasma_frequency_eV": 5.99, "resistivity_times_mean_free_path_along_best_axis_1e-16_ohm_m2": 11.1, "resistivity_times_mean_free_path_along_worst_axis_1e-16_ohm_m2": 13.9}, "ground_state": {"method": "r²SCAN", "program": "dft", "energy_above_hull_meV_per_atom": 82, "magnetic_order": "antiferromagnetic"}, "notes_on_the_results": {"notes": ["The plasma frequency is 5.99 eV along a, 5.70 along b and 5.30 along c, with a root mean square of 5.67. On their own k-mesh, these sums have 0.34 states per eV and atom at the Fermi level.", "The resistivity times λ is 11.1 × 10⁻¹⁶ Ω m² along a, 12.8 along b and 13.9 along c, with a harmonic mean of 12.5."]}, "run_times": {"this_property": ["r²SCAN single point with band energies, 6 runs (8 atoms, 1,560 k-points, spin-polarised): from 59 s (bands at 280 k-points) to 2.1 min (bands at 320 k-points) on 16 vCPUs (Intel Xeon), summing to 7.8 min.", "BoltzTraP2, band interpolation and Boltzmann transport, 3 runs (8 atoms, 12 bands): from 19 s (280 irreducible k-points) to 24 s (690 irreducible k-points) on 4 vCPUs (AMD EPYC), summing to 63 s.", "Together these used 2.2 vCPU-hours."]}}